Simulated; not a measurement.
{"material": "amorphous La₂Sr₂O₅ on 4H-SiC", "family": "amorphous insulators on GaN and silicon carbide", "design": {"channel": "4H-SiC", "host": "La", "guest": "Sr", "share": 0.5, "nitrogen": 0}, "what": "one periodic stack of partly crystallised La₂Sr₂O₅ and 4H-SiC(0001), with two interfaces", "formula": "La20Sr20C120H24O62Si120", "method": "Quenched from the melt with the learned potential PET-MAD, and partly relaxed in r²SCAN with the channel's inner planes held. The barriers use this stack's line-up, HSE06 edges for the channel, and dielectric-dependent PBE0 edges for the vibrating glass. The channel is two mirrored halves, whose backs are capped with hydrogen and face each other across a gap.", "check_against_measurements": {"summary": "Barriers for holes were compared with 18 photoemission values from three groups, mostly of simple oxides on GaN. A change of insulator within one group's values was 0.63 eV off, against 1.03 eV for predicting no change, but among the metal oxides alone it was hardly better than predicting no change. Barriers for electrons failed the same check (1.6 eV off, no better than no change), and oxynitrides, the interface's own dipole and the other properties are unchecked.", "properties": {"barrier for holes": {"bar": "missed, with an error in a change of 0.63 eV, where 0.5 was allowed and predicting no change gives 1.03", "least_change_taken_as_resolved": "0.65 eV"}}, "failed": {"barrier for electrons": "an error in a change of 1.63 eV, against a bar of 0.50 and 1.60 for predicting no change"}}, "known_limit": "Against 12 measured cases on GaN and SiC, ten of this method's conduction edges were within about 0.8 eV, as often high as low. MgO's was about 3 eV too low, and that of an oxide of Al and Ti 1.5 eV too high. So a change in the barrier for electrons between insulators was no better than predicting none.", "caveats": ["By our own rule, a cell is partly crystallised if its cations' strongest Bragg peak is over half a perfect crystal's. Glassy ones have 0.15 to 0.4 of it, and some lie between.", "The hybrid's gaps of these glasses can miss those of real films by about 2 eV either way. Silica's is 9.9 eV against a measured 8.9 (Afanas'ev and Stesmans, 2000), and MgO's barriers on GaN are 2.3 eV for holes and 0.1 for electrons, against a measured 1.2 and 2.8 (Supardan and colleagues, 2019)."], "quench_ps": 13.8, "partly_crystallised": true, "strongest_bragg_peak_of_the_cations": 0.51, "barriers_ev": {"electrons": 0.224, "holes": 1.181}, "r2scan_gap_at_one_k_point_ev": 0.861, "largest_force_left_ev_angstrom": 0.051, "structure_from_learned_potential": {"lattice_angstrom": [[9.228, 5.328, 0.0], [-9.228, 5.328, 0.0], [0.0, 0.0, 49.212]], "sites_fractional": [["Si", 0.0031, 0.5045, 0.5518], ["Si", 0.1682, 0.8353, 0.5578], ["Si", 0.9967, 0.0008, 0.5588], ["Si", 0.1694, 0.3341, 0.5486], ["Si", 0.3276, 0.6586, 0.5574], ["Si", 0.335, 0.1649, 0.558], ["Si", 0.4964, 0.494, 0.5573], ["Si", 0.6637, 0.8282, 0.5584], ["Si", 0.5016, 0.9985, 0.559], ["Si", 0.667, 0.3339, 0.5571], ["Si", 0.8368, 0.6675, 0.5593], ["Si", 0.8367, 0.1728, 0.5587], ["C", 0.1688, 0.67, 0.5431], ["C", 0.3354, 0.9998, 0.5446], ["C", 0.1664, 0.1648, 0.5444], ["C", 0.3349, 0.4999, 0.5424], ["C", 0.4966, 0.8288, 0.5452], ["C", 0.4995, 0.3305, 0.5438], ["C", 0.6672, 0.6629, 0.5451], ["C", 0.8315, 0.0015, 0.5454], ["C", 0.6681, 0.1669, 0.5449], ["C", 0.8337, 0.5009, 0.5438], ["C", 0.0003, 0.8353, 0.5451], ["C", 0.0022, 0.3354, 0.5432], ["Si", 0.1675, 0.6683, 0.5051], ["Si", 0.3343, 0.0002, 0.5063], ["Si", 0.1666, 0.1652, 0.5052], ["Si", 0.3348, 0.5011, 0.5045], ["Si", 0.4995, 0.833, 0.5066], ["Si", 0.5001, 0.3324, 0.5059], ["Si", 0.6674, 0.6662, 0.5066], ["Si", 0.8322, 0.9996, 0.5067], ["Si", 0.6661, 0.1657, 0.5064], ["Si", 0.8329, 0.5007, 0.5054], ["Si", 0.9993, 0.8336, 0.5065], ["Si", 0.9993, 0.3331, 0.5044], ["C", 0.1667, 0.5, 0.493], ["C", 0.3333, 0.8333, 0.493], ["C", 0.1667, 1.0, 0.493], ["C", 0.3333, 0.3333, 0.493], ["C", 0.5, 0.6667, 0.493], ["C", 0.5, 0.1667, 0.493], ["C", 0.6667, 0.5, 0.493], ["C", 0.8333, 0.8333, 0.493], ["C", 0.6667, 1.0, 0.493], ["C", 0.8333, 0.3333, 0.493], ["C", 0.0, 0.6667, 0.493], ["C", 0.0, 0.1667, 0.493], ["Si", 0.1667, 0.5, 0.4545], ["Si", 0.3333, 0.8333, 0.4545], ["Si", 0.1667, 1.0, 0.4545], ["Si", 0.3333, 0.3333, 0.4545], ["Si", 0.5, 0.6667, 0.4545], ["Si", 0.5, 0.1667, 0.4545], ["Si", 0.6667, 0.5, 0.4545], ["Si", 0.8333, 0.8333, 0.4545], ["Si", 0.6667, 1.0, 0.4545], ["Si", 0.8333, 0.3333, 0.4545], ["Si", 0.0, 0.6667, 0.4545], ["Si", 0.0, 0.1667, 0.4545], ["C", 0.1667, 0.6667, 0.4417], ["C", 0.3333, 0.0, 0.4417], ["C", 0.1667, 0.1667, 0.4417], ["C", 0.3333, 0.5, 0.4417], ["C", 0.5, 0.8333, 0.4417], ["C", 0.5, 0.3333, 0.4417], ["C", 0.6667, 0.6667, 0.4417], ["C", 0.8333, 0.0, 0.4417], ["C", 0.6667, 0.1667, 0.4417], ["C", 0.8333, 0.5, 0.4417], ["C", 0.0, 0.8333, 0.4417], ["C", 0.0, 0.3333, 0.4417], ["Si", 0.1667, 0.6667, 0.4034], ["Si", 0.3333, 0.0, 0.4034], ["Si", 0.1667, 0.1667, 0.4034], ["Si", 0.3333, 0.5, 0.4034], ["Si", 0.5, 0.8333, 0.4034], ["Si", 0.5, 0.3333, 0.4034], ["Si", 0.6667, 0.6667, 0.4034], ["Si", 0.8333, 0.0, 0.4034], ["Si", 0.6667, 0.1667, 0.4034], ["Si", 0.8333, 0.5, 0.4034], ["Si", 0.0, 0.8333, 0.4034], ["Si", 0.0, 0.3333, 0.4034], ["C", 1.0, 0.5, 0.3907], ["C", 0.1667, 0.8333, 0.3907], ["C", 0.0, 0.0, 0.3907], ["C", 0.1667, 0.3333, 0.3907], ["C", 0.3333, 0.6667, 0.3907], ["C", 0.3333, 0.1667, 0.3907], ["C", 0.5, 0.5, 0.3907], ["C", 0.6667, 0.8333, 0.3907], ["C", 0.5, 1.0, 0.3907], ["C", 0.6667, 0.3333, 0.3907], ["C", 0.8333, 0.6667, 0.3907], ["C", 0.8333, 0.1667, 0.3907], ["Si", 1.0, 0.5, 0.3522], ["Si", 0.1667, 0.8333, 0.3522], ["Si", 0.0, 0.0, 0.3522], ["Si", 0.1667, 0.3333, 0.3522], ["Si", 0.3333, 0.6667, 0.3522], ["Si", 0.3333, 0.1667, 0.3522], ["Si", 0.5, 0.5, 0.3522], ["Si", 0.6667, 0.8333, 0.3522], ["Si", 0.5, 1.0, 0.3522], ["Si", 0.6667, 0.3333, 0.3522], ["Si", 0.8333, 0.6667, 0.3522], ["Si", 0.8333, 0.1667, 0.3522], ["C", 0.1667, 0.6667, 0.3394], ["C", 0.3333, 0.0, 0.3394], ["C", 0.1667, 0.1667, 0.3394], ["C", 0.3333, 0.5, 0.3394], ["C", 0.5, 0.8333, 0.3394], ["C", 0.5, 0.3333, 0.3394], ["C", 0.6667, 0.6667, 0.3394], ["C", 0.8333, 0.0, 0.3394], ["C", 0.6667, 0.1667, 0.3394], ["C", 0.8333, 0.5, 0.3394], ["C", 0.0, 0.8333, 0.3394], ["C", 0.0, 0.3333, 0.3394], ["H", 0.1667, 0.6667, 0.3176], ["H", 0.3333, 0.0, 0.3176], ["H", 0.1667, 0.1667, 0.3176], ["H", 0.3333, 0.5, 0.3176], ["H", 0.5, 0.8333, 0.3176], ["H", 0.5, 0.3333, 0.3176], ["H", 0.6667, 0.6667, 0.3176], ["H", 0.8333, 0.0, 0.3176], ["H", 0.6667, 0.1667, 0.3176], ["H", 0.8333, 0.5, 0.3176], ["H", 0.0, 0.8333, 0.3176], ["H", 0.0, 0.3333, 0.3176], ["Si", 0.9982, 0.5025, 0.998], ["Si", 0.1597, 0.8298, 0.0009], ["Si", 0.0072, 0.0056, 0.999], ["Si", 0.1706, 0.3354, 0.9981], ["Si", 0.3312, 0.6687, 0.9977], ["Si", 0.3357, 0.1607, 1.0], ["Si", 0.5018, 0.4961, 0.9984], ["Si", 0.6682, 0.8344, 0.9989], ["Si", 0.4977, 0.9952, 0.9996], ["Si", 0.6644, 0.3311, 0.0007], ["Si", 0.834, 0.6699, 0.0055], ["Si", 0.8351, 0.1665, 0.9985], ["C", 0.1645, 0.6649, 0.0123], ["C", 0.3311, 0.9942, 0.0132], ["C", 0.1721, 0.1705, 0.0125], ["C", 0.3362, 0.5025, 0.011], ["C", 0.4996, 0.8311, 0.0122], ["C", 0.4993, 0.3313, 0.013], ["C", 0.6636, 0.6655, 0.0129], ["C", 0.8358, 0.0009, 0.012], ["C", 0.6663, 0.1645, 0.0122], ["C", 0.8325, 0.4991, 0.0132], ["C", 0.9999, 0.837, 0.0142], ["C", 0.0017, 0.3355, 0.0111], ["Si", 0.1666, 0.6659, 0.0507], ["Si", 0.3331, 0.9989, 0.0512], ["Si", 0.1677, 0.1679, 0.0507], ["Si", 0.3338, 0.5005, 0.0502], ["Si", 0.4997, 0.8328, 0.0507], ["Si", 0.4993, 0.333, 0.0511], ["Si", 0.6656, 0.6664, 0.0514], ["Si", 0.8338, 0.0006, 0.0505], ["Si", 0.6665, 0.1658, 0.0508], ["Si", 0.8335, 0.4997, 0.0516], ["Si", 0.0001, 0.8344, 0.052], ["Si", 0.0006, 0.3338, 0.0502], ["C", 0.1667, 0.5, 0.0638], ["C", 0.3333, 0.8333, 0.0638], ["C", 0.1667, 1.0, 0.0638], ["C", 0.3333, 0.3333, 0.0638], ["C", 0.5, 0.6667, 0.0638], ["C", 0.5, 0.1667, 0.0638], ["C", 0.6667, 0.5, 0.0638], ["C", 0.8333, 0.8333, 0.0638], ["C", 0.6667, 1.0, 0.0638], ["C", 0.8333, 0.3333, 0.0638], ["C", 0.0, 0.6667, 0.0638], ["C", 0.0, 0.1667, 0.0638], ["Si", 0.1667, 0.5, 0.1023], ["Si", 0.3333, 0.8333, 0.1023], ["Si", 0.1667, 1.0, 0.1023], ["Si", 0.3333, 0.3333, 0.1023], ["Si", 0.5, 0.6667, 0.1023], ["Si", 0.5, 0.1667, 0.1023], ["Si", 0.6667, 0.5, 0.1023], ["Si", 0.8333, 0.8333, 0.1023], ["Si", 0.6667, 1.0, 0.1023], ["Si", 0.8333, 0.3333, 0.1023], ["Si", 0.0, 0.6667, 0.1023], ["Si", 0.0, 0.1667, 0.1023], ["C", 0.1667, 0.6667, 0.1151], ["C", 0.3333, 0.0, 0.1151], ["C", 0.1667, 0.1667, 0.1151], ["C", 0.3333, 0.5, 0.1151], ["C", 0.5, 0.8333, 0.1151], ["C", 0.5, 0.3333, 0.1151], ["C", 0.6667, 0.6667, 0.1151], ["C", 0.8333, 0.0, 0.1151], ["C", 0.6667, 0.1667, 0.1151], ["C", 0.8333, 0.5, 0.1151], ["C", 0.0, 0.8333, 0.1151], ["C", 0.0, 0.3333, 0.1151], ["Si", 0.1667, 0.6667, 0.1535], ["Si", 0.3333, 0.0, 0.1535], ["Si", 0.1667, 0.1667, 0.1535], ["Si", 0.3333, 0.5, 0.1535], ["Si", 0.5, 0.8333, 0.1535], ["Si", 0.5, 0.3333, 0.1535], ["Si", 0.6667, 0.6667, 0.1535], ["Si", 0.8333, 0.0, 0.1535], ["Si", 0.6667, 0.1667, 0.1535], ["Si", 0.8333, 0.5, 0.1535], ["Si", 0.0, 0.8333, 0.1535], ["Si", 0.0, 0.3333, 0.1535], ["C", 1.0, 0.5, 0.1662], ["C", 0.1667, 0.8333, 0.1662], ["C", 0.0, 0.0, 0.1662], ["C", 0.1667, 0.3333, 0.1662], ["C", 0.3333, 0.6667, 0.1662], ["C", 0.3333, 0.1667, 0.1662], ["C", 0.5, 0.5, 0.1662], ["C", 0.6667, 0.8333, 0.1662], ["C", 0.5, 1.0, 0.1662], ["C", 0.6667, 0.3333, 0.1662], ["C", 0.8333, 0.6667, 0.1662], ["C", 0.8333, 0.1667, 0.1662], ["Si", 1.0, 0.5, 0.2047], ["Si", 0.1667, 0.8333, 0.2047], ["Si", 0.0, 0.0, 0.2047], ["Si", 0.1667, 0.3333, 0.2047], ["Si", 0.3333, 0.6667, 0.2047], ["Si", 0.3333, 0.1667, 0.2047], ["Si", 0.5, 0.5, 0.2047], ["Si", 0.6667, 0.8333, 0.2047], ["Si", 0.5, 1.0, 0.2047], ["Si", 0.6667, 0.3333, 0.2047], ["Si", 0.8333, 0.6667, 0.2047], ["Si", 0.8333, 0.1667, 0.2047], ["C", 0.1667, 0.6667, 0.2175], ["C", 0.3333, 0.0, 0.2175], ["C", 0.1667, 0.1667, 0.2175], ["C", 0.3333, 0.5, 0.2175], ["C", 0.5, 0.8333, 0.2175], ["C", 0.5, 0.3333, 0.2175], ["C", 0.6667, 0.6667, 0.2175], ["C", 0.8333, 0.0, 0.2175], ["C", 0.6667, 0.1667, 0.2175], ["C", 0.8333, 0.5, 0.2175], ["C", 0.0, 0.8333, 0.2175], ["C", 0.0, 0.3333, 0.2175], ["H", 0.1667, 0.6667, 0.2392], ["H", 0.3333, 0.0, 0.2392], ["H", 0.1667, 0.1667, 0.2392], ["H", 0.3333, 0.5, 0.2392], ["H", 0.5, 0.8333, 0.2392], ["H", 0.5, 0.3333, 0.2392], ["H", 0.6667, 0.6667, 0.2392], ["H", 0.8333, 0.0, 0.2392], ["H", 0.6667, 0.1667, 0.2392], ["H", 0.8333, 0.5, 0.2392], ["H", 0.0, 0.8333, 0.2392], ["H", 0.0, 0.3333, 0.2392], ["Sr", 0.6405, 0.6244, 0.6208], ["O", 0.3423, 0.9909, 0.6483], ["O", 0.6758, 0.3483, 0.5897], ["O", 0.1705, 0.8271, 0.5903], ["Sr", 0.4965, 0.6578, 0.9361], ["O", 0.7003, 0.9997, 0.7862], ["Sr", 0.8679, 0.3603, 0.6931], ["Sr", 0.0141, 0.5123, 0.7571], ["O", 0.6683, 0.3394, 0.9676], ["O", 0.8635, 0.2106, 0.5906], ["O", 0.3028, 0.2313, 0.7281], ["O", 0.5696, 0.3121, 0.8263], ["Sr", 0.2858, 0.4469, 0.8673], ["O", 0.164, 0.8051, 0.8922], ["La", 0.1952, 0.8388, 0.8075], ["O", 0.4425, 0.4038, 0.8975], ["La", 0.8938, 0.1688, 0.869], ["O", 0.7105, 0.2022, 0.6514], ["O", 0.4419, 0.0782, 0.907], ["O", 0.1159, 0.9994, 0.7936], ["La", 0.6489, 0.1674, 0.9363], ["O", 0.1323, 0.8198, 0.9682], ["O", 0.4161, 0.0878, 0.7772], ["Sr", 0.8922, 0.9649, 0.8075], ["O", 0.4553, 0.729, 0.8893], ["O", 0.3074, 0.0352, 0.8452], ["La", 0.4225, 0.9134, 0.8703], ["O", 0.9267, 0.5813, 0.7161], ["O", 0.5065, 0.0, 0.592], ["La", 0.5849, 0.1098, 0.8085], ["O", 0.6723, 0.9203, 0.7045], ["La", 0.1112, 0.005, 0.8715], ["O", 0.3182, 0.9649, 0.71], ["Sr", 0.1489, 0.7257, 0.6904], ["O", 0.9811, 0.5108, 0.9651], ["O", 0.4563, 0.3597, 0.6454], ["La", 0.5742, 0.3062, 0.8748], ["O", 0.3319, 0.609, 0.7712], ["La", 0.513, 0.7161, 0.8004], ["O", 0.4233, 0.8589, 0.8227], ["Sr", 0.5525, 0.2937, 0.7426], ["O", 0.7514, 0.7148, 0.9167], ["Sr", 0.2833, 0.4465, 0.7325], ["Sr", 0.7465, 0.0093, 0.6221], ["La", 0.7971, 0.6694, 0.7415], ["O", 0.5767, 0.5453, 0.7243], ["O", 0.6699, 0.826, 0.9663], ["Sr", 0.809, 0.0855, 0.741], ["O", 0.3239, 0.6792, 0.9644], ["O", 0.6588, 0.8174, 0.5908], ["La", 0.9778, 0.5833, 0.8761], ["O", 0.0504, 0.415, 0.8811], ["O", 0.7397, 0.724, 0.7887], ["Sr", 0.3931, 0.8335, 0.744], ["O", 0.1806, 0.3419, 0.9646], ["O", 0.464, 0.4742, 0.589], ["O", 0.4973, 0.566, 0.835], ["O", 0.7715, 0.4604, 0.7716], ["La", 0.5145, 0.1972, 0.6232], ["La", 0.0479, 0.8905, 0.6259], ["La", 0.6582, 0.6989, 0.8737], ["O", 0.9445, 0.9216, 0.7294], ["Sr", 0.0098, 0.3572, 0.9339], ["O", 0.8585, 0.9183, 0.8572], ["O", 0.6544, 0.1257, 0.8561], ["O", 0.8325, 0.8101, 0.6494], ["O", 0.3499, 0.1462, 0.9673], ["La", 0.539, 0.0102, 0.6834], ["O", 0.5172, 0.4914, 0.9652], ["La", 0.1804, 0.0039, 0.7463], ["La", 0.7846, 0.5636, 0.9458], ["O", 0.0037, 0.6441, 0.8294], ["O", 0.1296, 0.2018, 0.8453], ["La", 0.3249, 0.7838, 0.6234], ["O", 0.8039, 0.1272, 0.9096], ["Sr", 0.8632, 0.9705, 0.935], ["O", 0.2934, 0.6189, 0.589], ["O", 0.0961, 0.1398, 0.9055], ["La", 0.7509, 0.5438, 0.8139], ["La", 0.2845, 0.8539, 0.9374], ["O", 0.7489, 0.5436, 0.8632], ["O", 0.7851, 0.4114, 0.9116], ["Sr", 0.2482, 0.3043, 0.6172], ["Sr", 0.3142, 0.171, 0.6805], ["O", 0.0308, 0.0135, 0.967], ["O", 0.0089, 0.3212, 0.728], ["O", 0.1087, 0.1061, 0.6521], ["Sr", 0.538, 0.6798, 0.6867], ["O", 0.0042, 0.0159, 0.5914], ["O", 0.8478, 0.6613, 0.5922], ["O", 0.3263, 0.1624, 0.5906], ["Sr", 0.9069, 0.4616, 0.6138], ["Sr", 0.909, 0.9825, 0.6847], ["O", 0.158, 0.7749, 0.7625], ["O", 0.8348, 0.1664, 0.9653], ["O", 0.4913, 0.9866, 0.9663], ["O", 0.5262, 0.8315, 0.6493], ["Sr", 0.3153, 0.219, 0.8132], ["La", 0.2944, 0.2539, 0.9356], ["O", 0.6641, 0.1856, 0.7171], ["O", 0.0868, 0.6433, 0.6432], ["O", 0.3264, 0.6658, 0.7062]]}, "structure_after_r2scan": {"lattice_angstrom": [[9.228, 5.328, 0.0], [-9.228, 5.328, 0.0], [0.0, 0.0, 49.212]], "sites_fractional": [["Si", 0.0025, 0.5043, 0.5481], ["Si", 0.1674, 0.8371, 0.558], ["Si", 0.9958, 0.0011, 0.559], ["Si", 0.1697, 0.3348, 0.5481], ["Si", 0.3266, 0.6581, 0.558], ["Si", 0.3352, 0.1654, 0.5578], ["Si", 0.4964, 0.4946, 0.5574], ["Si", 0.6627, 0.8282, 0.5588], ["Si", 0.5004, 0.9983, 0.559], ["Si", 0.6657, 0.333, 0.5574], ["Si", 0.8369, 0.6694, 0.5596], ["Si", 0.8355, 0.1723, 0.5587], ["C", 0.1681, 0.6704, 0.5435], ["C", 0.3347, 1.0, 0.5446], ["C", 0.1659, 0.1655, 0.5445], ["C", 0.3347, 0.5008, 0.5425], ["C", 0.4956, 0.8286, 0.5455], ["C", 0.4998, 0.3314, 0.544], ["C", 0.6671, 0.6636, 0.5453], ["C", 0.8308, 0.0015, 0.5456], ["C", 0.6674, 0.1668, 0.545], ["C", 0.8336, 0.5011, 0.5443], ["C", 0.0, 0.836, 0.5452], ["C", 0.0015, 0.3351, 0.5429], ["Si", 0.1679, 0.6689, 0.5049], ["Si", 0.3342, 0.0004, 0.5065], ["Si", 0.1669, 0.1655, 0.5052], ["Si", 0.335, 0.5012, 0.5045], ["Si", 0.4992, 0.8326, 0.5069], ["Si", 0.5001, 0.3322, 0.5061], ["Si", 0.6674, 0.6664, 0.5068], ["Si", 0.8315, 0.9992, 0.5069], ["Si", 0.6655, 0.1651, 0.5066], ["Si", 0.8326, 0.5008, 0.5051], ["Si", 0.9991, 0.8341, 0.5067], ["Si", 0.9993, 0.3326, 0.5038], ["C", 0.1667, 0.5, 0.493], ["C", 0.3333, 0.8333, 0.493], ["C", 0.1667, 1.0, 0.493], ["C", 0.3333, 0.3333, 0.493], ["C", 0.5, 0.6667, 0.493], ["C", 0.5, 0.1667, 0.493], ["C", 0.6667, 0.5, 0.493], ["C", 0.8333, 0.8333, 0.493], ["C", 0.6667, 1.0, 0.493], ["C", 0.8333, 0.3333, 0.493], ["C", 0.0, 0.6667, 0.493], ["C", 0.0, 0.1667, 0.493], ["Si", 0.1667, 0.5, 0.4545], ["Si", 0.3333, 0.8333, 0.4545], ["Si", 0.1667, 1.0, 0.4545], ["Si", 0.3333, 0.3333, 0.4545], ["Si", 0.5, 0.6667, 0.4545], ["Si", 0.5, 0.1667, 0.4545], ["Si", 0.6667, 0.5, 0.4545], ["Si", 0.8333, 0.8333, 0.4545], ["Si", 0.6667, 1.0, 0.4545], ["Si", 0.8333, 0.3333, 0.4545], ["Si", 0.0, 0.6667, 0.4545], ["Si", 0.0, 0.1667, 0.4545], ["C", 0.1667, 0.6667, 0.4417], ["C", 0.3333, 0.0, 0.4417], ["C", 0.1667, 0.1667, 0.4417], ["C", 0.3333, 0.5, 0.4417], ["C", 0.5, 0.8333, 0.4417], ["C", 0.5, 0.3333, 0.4417], ["C", 0.6667, 0.6667, 0.4417], ["C", 0.8333, 0.0, 0.4417], ["C", 0.6667, 0.1667, 0.4417], ["C", 0.8333, 0.5, 0.4417], ["C", 0.0, 0.8333, 0.4417], ["C", 0.0, 0.3333, 0.4417], ["Si", 0.1667, 0.6667, 0.4034], ["Si", 0.3333, 0.0, 0.4034], ["Si", 0.1667, 0.1667, 0.4034], ["Si", 0.3333, 0.5, 0.4034], ["Si", 0.5, 0.8333, 0.4034], ["Si", 0.5, 0.3333, 0.4034], ["Si", 0.6667, 0.6667, 0.4034], ["Si", 0.8333, 0.0, 0.4034], ["Si", 0.6667, 0.1667, 0.4034], ["Si", 0.8333, 0.5, 0.4034], ["Si", 0.0, 0.8333, 0.4034], ["Si", 0.0, 0.3333, 0.4034], ["C", 1.0, 0.5, 0.3907], ["C", 0.1667, 0.8333, 0.3907], ["C", 0.0, 0.0, 0.3907], ["C", 0.1667, 0.3333, 0.3907], ["C", 0.3333, 0.6667, 0.3907], ["C", 0.3333, 0.1667, 0.3907], ["C", 0.5, 0.5, 0.3907], ["C", 0.6667, 0.8333, 0.3907], ["C", 0.5, 1.0, 0.3907], ["C", 0.6667, 0.3333, 0.3907], ["C", 0.8333, 0.6667, 0.3907], ["C", 0.8333, 0.1667, 0.3907], ["Si", 1.0, 0.5, 0.3522], ["Si", 0.1667, 0.8333, 0.3522], ["Si", 0.0, 0.0, 0.3522], ["Si", 0.1667, 0.3333, 0.3522], ["Si", 0.3333, 0.6667, 0.3522], ["Si", 0.3333, 0.1667, 0.3522], ["Si", 0.5, 0.5, 0.3522], ["Si", 0.6667, 0.8333, 0.3522], ["Si", 0.5, 1.0, 0.3522], ["Si", 0.6667, 0.3333, 0.3522], ["Si", 0.8333, 0.6667, 0.3522], ["Si", 0.8333, 0.1667, 0.3522], ["C", 0.1667, 0.6667, 0.3394], ["C", 0.3333, 0.0, 0.3394], ["C", 0.1667, 0.1667, 0.3394], ["C", 0.3333, 0.5, 0.3394], ["C", 0.5, 0.8333, 0.3394], ["C", 0.5, 0.3333, 0.3394], ["C", 0.6667, 0.6667, 0.3394], ["C", 0.8333, 0.0, 0.3394], ["C", 0.6667, 0.1667, 0.3394], ["C", 0.8333, 0.5, 0.3394], ["C", 0.0, 0.8333, 0.3394], ["C", 0.0, 0.3333, 0.3394], ["H", 0.1667, 0.6667, 0.3176], ["H", 0.3333, 0.0, 0.3176], ["H", 0.1667, 0.1667, 0.3176], ["H", 0.3333, 0.5, 0.3176], ["H", 0.5, 0.8333, 0.3176], ["H", 0.5, 0.3333, 0.3176], ["H", 0.6667, 0.6667, 0.3176], ["H", 0.8333, 0.0, 0.3176], ["H", 0.6667, 0.1667, 0.3176], ["H", 0.8333, 0.5, 0.3176], ["H", 0.0, 0.8333, 0.3176], ["H", 0.0, 0.3333, 0.3176], ["Si", 0.9987, 0.5009, 0.9985], ["Si", 0.1566, 0.8251, 0.001], ["Si", 0.0031, 0.0025, 0.9998], ["Si", 0.1709, 0.3339, 0.9983], ["Si", 0.3305, 0.6698, 0.9977], ["Si", 0.3312, 0.1576, 0.9996], ["Si", 0.499, 0.4962, 0.9985], ["Si", 0.6695, 0.8366, 0.9991], ["Si", 0.5004, 0.9974, 0.9993], ["Si", 0.662, 0.3323, 0.0005], ["Si", 0.8332, 0.669, 0.01], ["Si", 0.8358, 0.1678, 0.9987], ["C", 0.1637, 0.6634, 0.0127], ["C", 0.33, 0.9923, 0.0126], ["C", 0.1696, 0.1679, 0.0126], ["C", 0.3353, 0.5032, 0.0111], ["C", 0.5004, 0.8322, 0.0121], ["C", 0.4959, 0.33, 0.0126], ["C", 0.6637, 0.6653, 0.0127], ["C", 0.8348, 0.0015, 0.0125], ["C", 0.6669, 0.1671, 0.012], ["C", 0.8317, 0.4993, 0.0132], ["C", 0.999, 0.8353, 0.0148], ["C", 0.0022, 0.335, 0.0114], ["Si", 0.167, 0.6656, 0.0508], ["Si", 0.333, 0.9982, 0.0508], ["Si", 0.1673, 0.1677, 0.0506], ["Si", 0.3334, 0.5004, 0.05], ["Si", 0.4998, 0.8333, 0.0504], ["Si", 0.498, 0.332, 0.0508], ["Si", 0.6648, 0.6663, 0.0519], ["Si", 0.8336, 0.0011, 0.0506], ["Si", 0.6662, 0.166, 0.0506], ["Si", 0.8334, 0.499, 0.0521], ["Si", 0.0008, 0.8348, 0.0527], ["Si", 0.0013, 0.3338, 0.0502], ["C", 0.1667, 0.5, 0.0638], ["C", 0.3333, 0.8333, 0.0638], ["C", 0.1667, 1.0, 0.0638], ["C", 0.3333, 0.3333, 0.0638], ["C", 0.5, 0.6667, 0.0638], ["C", 0.5, 0.1667, 0.0638], ["C", 0.6667, 0.5, 0.0638], ["C", 0.8333, 0.8333, 0.0638], ["C", 0.6667, 1.0, 0.0638], ["C", 0.8333, 0.3333, 0.0638], ["C", 0.0, 0.6667, 0.0638], ["C", 0.0, 0.1667, 0.0638], ["Si", 0.1667, 0.5, 0.1023], ["Si", 0.3333, 0.8333, 0.1023], ["Si", 0.1667, 1.0, 0.1023], ["Si", 0.3333, 0.3333, 0.1023], ["Si", 0.5, 0.6667, 0.1023], ["Si", 0.5, 0.1667, 0.1023], ["Si", 0.6667, 0.5, 0.1023], ["Si", 0.8333, 0.8333, 0.1023], ["Si", 0.6667, 1.0, 0.1023], ["Si", 0.8333, 0.3333, 0.1023], ["Si", 0.0, 0.6667, 0.1023], ["Si", 0.0, 0.1667, 0.1023], ["C", 0.1667, 0.6667, 0.1151], ["C", 0.3333, 0.0, 0.1151], ["C", 0.1667, 0.1667, 0.1151], ["C", 0.3333, 0.5, 0.1151], ["C", 0.5, 0.8333, 0.1151], ["C", 0.5, 0.3333, 0.1151], ["C", 0.6667, 0.6667, 0.1151], ["C", 0.8333, 0.0, 0.1151], ["C", 0.6667, 0.1667, 0.1151], ["C", 0.8333, 0.5, 0.1151], ["C", 0.0, 0.8333, 0.1151], ["C", 0.0, 0.3333, 0.1151], ["Si", 0.1667, 0.6667, 0.1535], ["Si", 0.3333, 0.0, 0.1535], ["Si", 0.1667, 0.1667, 0.1535], ["Si", 0.3333, 0.5, 0.1535], ["Si", 0.5, 0.8333, 0.1535], ["Si", 0.5, 0.3333, 0.1535], ["Si", 0.6667, 0.6667, 0.1535], ["Si", 0.8333, 0.0, 0.1535], ["Si", 0.6667, 0.1667, 0.1535], ["Si", 0.8333, 0.5, 0.1535], ["Si", 0.0, 0.8333, 0.1535], ["Si", 0.0, 0.3333, 0.1535], ["C", 1.0, 0.5, 0.1662], ["C", 0.1667, 0.8333, 0.1662], ["C", 0.0, 0.0, 0.1662], ["C", 0.1667, 0.3333, 0.1662], ["C", 0.3333, 0.6667, 0.1662], ["C", 0.3333, 0.1667, 0.1662], ["C", 0.5, 0.5, 0.1662], ["C", 0.6667, 0.8333, 0.1662], ["C", 0.5, 1.0, 0.1662], ["C", 0.6667, 0.3333, 0.1662], ["C", 0.8333, 0.6667, 0.1662], ["C", 0.8333, 0.1667, 0.1662], ["Si", 1.0, 0.5, 0.2047], ["Si", 0.1667, 0.8333, 0.2047], ["Si", 0.0, 0.0, 0.2047], ["Si", 0.1667, 0.3333, 0.2047], ["Si", 0.3333, 0.6667, 0.2047], ["Si", 0.3333, 0.1667, 0.2047], ["Si", 0.5, 0.5, 0.2047], ["Si", 0.6667, 0.8333, 0.2047], ["Si", 0.5, 1.0, 0.2047], ["Si", 0.6667, 0.3333, 0.2047], ["Si", 0.8333, 0.6667, 0.2047], ["Si", 0.8333, 0.1667, 0.2047], ["C", 0.1667, 0.6667, 0.2175], ["C", 0.3333, 0.0, 0.2175], ["C", 0.1667, 0.1667, 0.2175], ["C", 0.3333, 0.5, 0.2175], ["C", 0.5, 0.8333, 0.2175], ["C", 0.5, 0.3333, 0.2175], ["C", 0.6667, 0.6667, 0.2175], ["C", 0.8333, 0.0, 0.2175], ["C", 0.6667, 0.1667, 0.2175], ["C", 0.8333, 0.5, 0.2175], ["C", 0.0, 0.8333, 0.2175], ["C", 0.0, 0.3333, 0.2175], ["H", 0.1667, 0.6667, 0.2392], ["H", 0.3333, 0.0, 0.2392], ["H", 0.1667, 0.1667, 0.2392], ["H", 0.3333, 0.5, 0.2392], ["H", 0.5, 0.8333, 0.2392], ["H", 0.5, 0.3333, 0.2392], ["H", 0.6667, 0.6667, 0.2392], ["H", 0.8333, 0.0, 0.2392], ["H", 0.6667, 0.1667, 0.2392], ["H", 0.8333, 0.5, 0.2392], ["H", 0.0, 0.8333, 0.2392], ["H", 0.0, 0.3333, 0.2392], ["Sr", 0.6411, 0.6219, 0.6208], ["O", 0.3378, 0.9946, 0.649], ["O", 0.6784, 0.3505, 0.5899], ["O", 0.1704, 0.8288, 0.5905], ["Sr", 0.4998, 0.6745, 0.9363], ["O", 0.715, 0.0364, 0.7859], ["Sr", 0.8815, 0.4017, 0.6928], ["Sr", 0.0316, 0.5495, 0.7565], ["O", 0.6675, 0.3502, 0.9676], ["O", 0.8693, 0.2162, 0.5904], ["O", 0.3166, 0.264, 0.7282], ["O", 0.5837, 0.3456, 0.8256], ["Sr", 0.2962, 0.4805, 0.8674], ["O", 0.178, 0.8366, 0.8936], ["La", 0.2082, 0.8714, 0.8081], ["O", 0.4573, 0.4439, 0.8976], ["La", 0.9036, 0.1998, 0.8686], ["O", 0.729, 0.2379, 0.6495], ["O", 0.4512, 0.121, 0.9087], ["O", 0.1281, 0.0319, 0.7946], ["La", 0.6645, 0.1886, 0.936], ["O", 0.1177, 0.8044, 0.9687], ["O", 0.4264, 0.1176, 0.7776], ["Sr", 0.9026, 0.9967, 0.8073], ["O", 0.4751, 0.7695, 0.8908], ["O", 0.3239, 0.073, 0.8462], ["La", 0.4337, 0.9471, 0.8714], ["O", 0.948, 0.6234, 0.7162], ["O", 0.5049, 0.0007, 0.5921], ["La", 0.596, 0.1405, 0.8089], ["O", 0.689, 0.9553, 0.7038], ["La", 0.1232, 0.0391, 0.8717], ["O", 0.3356, 0.998, 0.7106], ["Sr", 0.1689, 0.7617, 0.6898], ["O", 0.9762, 0.5044, 0.9659], ["O", 0.4568, 0.3614, 0.6445], ["La", 0.5836, 0.3379, 0.8743], ["O", 0.3403, 0.6375, 0.7714], ["La", 0.5216, 0.7442, 0.8006], ["O", 0.4356, 0.8897, 0.8235], ["Sr", 0.5651, 0.3267, 0.7424], ["O", 0.7667, 0.734, 0.9169], ["Sr", 0.2972, 0.4801, 0.732], ["Sr", 0.7532, 0.009, 0.6221], ["La", 0.8125, 0.7037, 0.7422], ["O", 0.5925, 0.5793, 0.7246], ["O", 0.6767, 0.8295, 0.9666], ["Sr", 0.8247, 0.123, 0.7403], ["O", 0.3227, 0.6847, 0.9646], ["O", 0.6582, 0.8174, 0.5912], ["La", 0.9894, 0.6145, 0.8773], ["O", 0.0618, 0.4455, 0.8828], ["O", 0.7497, 0.7551, 0.7897], ["Sr", 0.4071, 0.8682, 0.7449], ["O", 0.1854, 0.3373, 0.9651], ["O", 0.4632, 0.4767, 0.5891], ["O", 0.5072, 0.5972, 0.8355], ["O", 0.7883, 0.4955, 0.7714], ["La", 0.5135, 0.1982, 0.6228], ["La", 0.0443, 0.8883, 0.6263], ["La", 0.6703, 0.729, 0.8745], ["O", 0.9577, 0.958, 0.7305], ["Sr", 0.0305, 0.3707, 0.9344], ["O", 0.8694, 0.951, 0.8576], ["O", 0.6642, 0.1598, 0.8573], ["O", 0.8274, 0.8247, 0.6492], ["O", 0.3387, 0.137, 0.9668], ["La", 0.5535, 0.0404, 0.6836], ["O", 0.515, 0.4985, 0.9652], ["La", 0.1936, 0.037, 0.7471], ["La", 0.7981, 0.582, 0.9463], ["O", 0.0188, 0.6769, 0.8309], ["O", 0.1415, 0.2373, 0.8459], ["La", 0.3262, 0.7917, 0.6235], ["O", 0.8236, 0.154, 0.9097], ["Sr", 0.872, 0.9872, 0.9354], ["O", 0.2867, 0.6175, 0.5895], ["O", 0.119, 0.1689, 0.9074], ["La", 0.7664, 0.576, 0.814], ["La", 0.2897, 0.8923, 0.9395], ["O", 0.7618, 0.5739, 0.8633], ["O", 0.7853, 0.4348, 0.9126], ["Sr", 0.2454, 0.2997, 0.6162], ["Sr", 0.3204, 0.1892, 0.6809], ["O", 0.0193, 0.9948, 0.968], ["O", 0.023, 0.36, 0.7272], ["O", 0.1132, 0.1113, 0.6516], ["Sr", 0.5562, 0.7139, 0.6869], ["O", 0.0033, 0.0173, 0.5917], ["O", 0.8485, 0.6626, 0.5924], ["O", 0.3268, 0.1627, 0.5905], ["Sr", 0.9025, 0.4475, 0.6162], ["Sr", 0.9201, 0.003, 0.6847], ["O", 0.1718, 0.8098, 0.7634], ["O", 0.8391, 0.1709, 0.9656], ["O", 0.503, 0.9974, 0.9659], ["O", 0.5306, 0.8554, 0.6494], ["Sr", 0.3283, 0.2526, 0.8134], ["La", 0.3262, 0.2802, 0.9349], ["O", 0.678, 0.221, 0.7161], ["O", 0.0824, 0.655, 0.6437], ["O", 0.3451, 0.703, 0.7066]]}, "definitions": "The barrier for holes is the channel's valence edge less the insulator's, and that for electrons is the insulator's conduction edge less the channel's. By our own rule, the glass's valence edge passes over one filled level for every 20 anions, which in oxides usually puts it 0.2 to 0.7 eV under the highest, and with nitrogen can put it further. Its conduction edge passes over up to as many empty levels that are spread over fewer than ten atoms.", "run_times": ["r²SCAN and HSE06 on the channel's crystal (8 atoms): 8 s on 16 vCPUs (Intel Xeon).", "melt, quench and vibrations of the glass with PET-MAD, 6 runs (99 atoms): 923 to 1,396 s each on 4 vCPUs (AMD EPYC, Intel Xeon).", "r²SCAN relaxation of the glass in the DFT code, 6 runs (99 atoms): 155 to 805 s each on 16 vCPUs (AMD EPYC, Intel Xeon).", "levels of the glass in the DFT code, once with HSE06 and twice with dielectric-dependent PBE0, 6 runs (99 atoms): 366 to 593 s each on 16 vCPUs (AMD EPYC).", "melt and quench of the insulator on the channel with PET-MAD, 10 runs (270 atoms): 919 to 2,736 s each on 16 vCPUs (AMD EPYC, Intel Xeon).", "r²SCAN relaxation of the stack in the DFT code, 10 runs (366 atoms): 304 to 736 s each on 16 vCPUs (AMD EPYC, Intel Xeon)."]}